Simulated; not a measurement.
{"material": "Ta₂B on InAlP₂(001)", "family": "metallic compounds on III–V and II–VI semiconductors", "design": {"semiconductor": "InAlP2", "face": "(001)", "contact": "Ta2B"}, "name": "Ta₂B on InAlP₂(001)", "semiconductor": "InAlP2", "semiconductor_face": "(001)", "contact": "Ta2B", "contact_structure": "relaxed from COD 1511330", "contact_space_group": "I4/mcm", "spin": "none, so any magnetic order is left out", "terminating_element": null, "segregated_element": null, "method": "Periodic cells of alternating semiconductor and contact, each with two interfaces and its own orientation of the contact, which takes the strain. The learned potential PET-MAD chose each cell's endings and arrangement. Our DFT code then relaxed all but the semiconductor's middle in r²SCAN (PAW, 480 eV). A barrier joins r²SCAN's Fermi level to the bulk's HSE06 band edges through the electrostatic potential in that middle, with spin–orbit coupling in the valence edge. It and the interface energy are means of the cell's two interfaces. The interface energy is against the bulk semiconductor and the strained contact, whose strain energy is the learned potential's, at the chemical potentials given, which are in the middle of any range that is left free, and against the pure element for any added atoms. That with no reservoir has each cell at the potentials that favour it least, of those that the two crystals allow with the difference between the two mixed elements held as given. A relaxation has settled once its forces are under 0.12 eV/Å and the next step promises under 0.03 eV, or once they are under 0.35 eV/Å and two steps have gained under 0.03 eV.", "check_against_measurements": {"summary": "This method failed its comparison with measurements on such contacts. Against 47 published barriers of cleanly laid contacts on III–V crystals, nearly all pure metals and two on an antimony-covered face, it was 0.30 eV off (root mean square), and 0.19 eV too low on average. The difference between two contacts on one crystal was 0.22 eV off, which is worse than the 0.17 eV of predicting none, though the difference between two semiconductors under one metal did beat that. These compounds, the ordered alloys and interface energies are unchecked. So these values are this method's, and aren't known to be a real contact's.", "properties": {}}, "notes": ["every interface is clean and at 0 K; the search lets the outer 3 to 4 Å of each crystal mix, which for a reactive metal can take up most or all of the contact, as that may be only 11 Å thick", "the search is short and can miss the lowest arrangement, and the barriers have no image lowering or band bending", "the k-mesh is shifted to leave out the zone's centre, so states at a band's very edge aren't sampled; a negative barrier means that the Fermi level lies in the band, and its size is rough", "VASP supplied the band edges' small steps from the k-mesh to the true extrema, and the spin–orbit shift", "the two mixed elements' chemical potentials differ as the energies of formation of InP and AlP do, or as nearly as the contact allows", "InAlP₂ is an ordered crystal, which stands for the alloy with equal parts"], "caution": "Some of these results are doubtful; see the notes after them.", "electron_barrier_eV": 0.94, "hole_barrier_eV": 1.29, "hse06_band_gap_eV": 2.23, "interface_energy_J_per_m2": 1.07, "interface_energy_with_no_reservoir_J_per_m2": 1.68, "values_are": "means over the cells", "cells_without_a_result": 0, "barrier_standard_error_eV": 0.09, "barrier_standard_error_is": "from the difference between a cell's two interfaces", "chemical_potentials_against_the_elements_eV": {"In": -0.36, "Al": -1.1, "P": -0.36, "Ta": -0.44, "B": -0.88}, "cells": [{"contact_face": "(001)", "contact_strains_percent": [-1.9, -1.9], "area_angstrom2": 64.4, "formula": "Al16B20In16P36Ta48", "electron_barrier_eV": 0.83, "hole_barrier_eV": 1.4, "interface_energy_J_per_m2": 0.88, "rough_electron_barriers_at_the_semiconductors_upper_and_lower_faces_from_the_field_in_its_middle_eV": [0.99, 0.67], "k_mesh": [4, 4, 1], "largest_force_eV_per_angstrom": 0.051, "relaxation_settled": true, "thickest_mixed_layer_angstrom": 0.0, "contact_atoms": 68, "contact_atoms_over_3.6_angstrom_from_the_semiconductors": 44, "structure_from_the_learned_potential": {"lattice_angstrom": [[8.024, 0.0, 0.0], [0.0, 8.024, 0.0], [0.092, -0.038, 38.468]], "species": ["Ta", "Ta", "Ta", "Ta", "Ta", "Ta", "Ta", "Ta", "B", "B", "B", "B", "Ta", "Ta", "Ta", "Ta", "Ta", "Ta", "Ta", "Ta", "P", "P", "P", "P", "In", "In", "In", "In", "P", "P", "P", "P", "Al", "Al", "Al", "Al", "P", "P", "P", "P", "In", "In", "In", "In", "P", "P", "P", "P", "Al", "Al", "Al", "Al", "P", "P", "P", "P", "In", "In", "In", "In", "P", "P", "P", "P", "Al", "Al", "Al", "Al", "P", "P", "P", "P", "In", "In", "In", "In", "P", "P", "P", "P", "Al", "Al", "Al", "Al", "P", "P", "P", "P", "Ta", "Ta", "Ta", "Ta", "Ta", "Ta", "Ta", "Ta", "B", "B", "B", "B", "Ta", "Ta", "Ta", "Ta", "Ta", "Ta", "Ta", "Ta", "B", "B", "B", "B", "Ta", "Ta", "Ta", "Ta", "Ta", "Ta", "Ta", "Ta", "B", "B", "B", "B", "Ta", "Ta", "Ta", "Ta", "Ta", "Ta", "Ta", "Ta", "B", "B", "B", "B"], "cartesian_positions_angstrom": [[3.916, 7.364, -15.541], [7.927, 3.352, -15.541], [7.926, 0.67, -15.542], [3.914, 4.682, -15.542], [1.244, 6.023, -15.539], [5.255, 2.011, -15.539], [6.586, 6.022, -15.539], [2.575, 2.01, -15.539], [5.921, 4.016, -14.411], [5.921, 8.027, -14.413], [1.909, 8.028, -14.411], [1.909, 4.015, -14.413], [3.918, 3.39, -13.082], [7.93, 7.401, -13.082], [7.928, 4.643, -13.082], [3.916, 0.631, -13.082], [5.289, 6.022, -13.078], [1.277, 2.011, -13.078], [2.558, 6.021, -13.082], [6.57, 2.009, -13.082], [1.906, 4.031, -11.549], [5.918, 8.042, -11.549], [5.914, 4.0, -11.55], [1.902, 8.012, -11.549], [2.026, 2.013, -9.855], [6.038, 6.024, -9.855], [6.044, 2.014, -9.822], [2.032, 6.026, -9.821], [4.021, 2.012, -8.306], [0.01, 6.024, -8.306], [0.027, 2.012, -8.284], [4.039, 6.024, -8.284], [4.017, 4.019, -6.989], [0.006, 4.017, -6.989], [0.005, 8.031, -6.989], [4.017, 8.029, -6.989], [6.023, 0.001, -5.709], [6.023, 4.01, -5.709], [2.012, -0.002, -5.709], [2.011, 4.013, -5.709], [6.018, 6.018, -4.14], [6.018, 2.006, -4.14], [2.006, 6.018, -4.14], [2.006, 2.006, -4.14], [0.0, 6.018, -2.588], [0.0, 2.006, -2.588], [4.012, 6.018, -2.588], [4.012, 2.006, -2.588], [0.0, 0.0, -1.294], [8.024, 4.012, -1.294], [4.012, 8.024, -1.294], [4.012, 4.012, -1.294], [6.018, 0.0, 0.0], [6.018, 4.012, 0.0], [2.006, 0.0, 0.0], [2.006, 4.012, 0.0], [6.018, 6.018, 1.552], [6.018, 2.006, 1.552], [2.006, 6.018, 1.552], [2.006, 2.006, 1.552], [0.0, 6.018, 3.104], [0.0, 2.006, 3.104], [4.012, 6.018, 3.104], [4.012, 2.006, 3.104], [0.0, 0.0, 4.398], [8.024, 4.012, 4.398], [4.012, 8.024, 4.398], [4.012, 4.012, 4.398], [6.018, -0.006, 5.7], [6.018, 4.006, 5.7], [2.006, -0.006, 5.7], [2.006, 4.005, 5.7], [6.007, 6.012, 7.242], [2.008, 6.013, 7.241], [1.995, 2.0, 7.242], [6.02, 2.001, 7.241], [4.008, 6.006, 8.803], [8.019, 1.994, 8.803], [4.009, 1.991, 8.802], [8.02, 6.002, 8.802], [0.0, 7.999, 10.082], [4.012, 3.988, 10.082], [0.003, 4.009, 10.09], [4.015, -0.003, 10.09], [6.018, 7.988, 11.454], [2.007, 3.976, 11.454], [6.01, 3.977, 11.452], [1.998, 7.989, 11.452], [6.631, 5.984, 13.055], [2.62, 1.972, 13.055], [1.384, 5.986, 13.056], [5.396, 1.974, 13.056], [-0.003, 3.353, 13.057], [4.009, 7.365, 13.057], [8.02, 0.598, 13.056], [4.008, 4.61, 13.056], [2.001, 3.979, 14.382], [2.001, 7.99, 14.381], [6.013, 7.991, 14.382], [6.013, 3.978, 14.381], [8.017, 4.648, 15.52], [4.006, 0.637, 15.52], [8.019, 7.324, 15.519], [4.007, 3.312, 15.519], [2.666, 5.986, 15.526], [6.678, 1.974, 15.526], [5.345, 5.986, 15.528], [1.334, 1.974, 15.528], [6.012, 3.978, 16.706], [2.0, 7.99, 16.706], [6.012, 7.991, 16.706], [2.001, 3.979, 16.706], [6.676, 5.985, 17.984], [2.664, 1.974, 17.984], [8.018, 0.631, 17.984], [4.006, 4.643, 17.984], [5.348, 1.974, 17.985], [1.336, 5.986, 17.985], [4.007, 7.33, 17.986], [8.019, 3.318, 17.986], [6.013, 7.99, 19.223], [2.001, 3.978, 19.223], [6.013, 3.979, 19.223], [2.001, 7.99, 19.223], [6.675, 1.973, 20.467], [2.663, 5.985, 20.467], [8.018, 4.643, 20.467], [4.006, 0.632, 20.467], [5.349, 5.986, 20.467], [1.337, 1.974, 20.467], [4.008, 3.317, 20.467], [8.019, 7.328, 20.467], [6.013, 3.978, 21.751], [2.001, 7.99, 21.751], [6.013, 7.989, 21.753], [2.001, 3.978, 21.753]]}, "structure_relaxed_in_r2scan": {"lattice_angstrom": [[8.024, 0.0, 0.0], [0.0, 8.024, 0.0], [0.075, -0.035, 38.433]], "species": ["Ta", "Ta", "Ta", "Ta", "Ta", "Ta", "Ta", "Ta", "B", "B", "B", "B", "Ta", "Ta", "Ta", "Ta", "Ta", "Ta", "Ta", "Ta", "P", "P", "P", "P", "In", "In", "In", "In", "P", "P", "P", "P", "Al", "Al", "Al", "Al", "P", "P", "P", "P", "In", "In", "In", "In", "P", "P", "P", "P", "Al", "Al", "Al", "Al", "P", "P", "P", "P", "In", "In", "In", "In", "P", "P", "P", "P", "Al", "Al", "Al", "Al", "P", "P", "P", "P", "In", "In", "In", "In", "P", "P", "P", "P", "Al", "Al", "Al", "Al", "P", "P", "P", "P", "Ta", "Ta", "Ta", "Ta", "Ta", "Ta", "Ta", "Ta", "B", "B", "B", "B", "Ta", "Ta", "Ta", "Ta", "Ta", "Ta", "Ta", "Ta", "B", "B", "B", "B", "Ta", "Ta", "Ta", "Ta", "Ta", "Ta", "Ta", "Ta", "B", "B", "B", "B", "Ta", "Ta", "Ta", "Ta", "Ta", "Ta", "Ta", "Ta", "B", "B", "B", "B"], "cartesian_positions_angstrom": [[3.932, 7.352, -15.544], [7.944, 3.34, -15.544], [7.945, 0.68, -15.544], [3.933, 4.692, -15.544], [1.254, 6.022, -15.542], [5.266, 2.011, -15.542], [6.609, 6.022, -15.542], [2.597, 2.01, -15.542], [5.939, 4.018, -14.428], [5.939, 8.026, -14.429], [1.928, 8.03, -14.428], [1.927, 4.014, -14.429], [3.937, 3.38, -13.095], [7.948, 7.392, -13.095], [7.948, 4.652, -13.095], [3.936, 0.64, -13.095], [5.313, 6.022, -13.082], [1.301, 2.01, -13.082], [2.572, 6.022, -13.1], [6.584, 2.01, -13.1], [1.934, 4.033, -11.539], [5.946, 8.045, -11.539], [5.945, 3.999, -11.538], [1.933, 8.01, -11.538], [2.001, 2.01, -9.862], [6.013, 6.022, -9.862], [6.008, 2.01, -9.831], [1.997, 6.022, -9.831], [3.994, 2.008, -8.303], [-0.017, 6.02, -8.303], [-0.002, 2.008, -8.292], [4.01, 6.02, -8.292], [4.002, 4.016, -6.997], [-0.009, 4.011, -6.997], [-0.009, 8.028, -6.996], [4.002, 8.023, -6.997], [6.01, 0.001, -5.696], [6.01, 4.012, -5.696], [1.998, -0.0, -5.696], [1.998, 4.013, -5.696], [6.018, 6.018, -4.14], [6.018, 2.006, -4.14], [2.006, 6.018, -4.14], [2.006, 2.006, -4.14], [0.0, 6.018, -2.588], [0.0, 2.006, -2.588], [4.012, 6.018, -2.588], [4.012, 2.006, -2.588], [0.0, 0.0, -1.294], [8.024, 4.012, -1.294], [4.012, 8.024, -1.294], [4.012, 4.012, -1.294], [6.018, 0.0, 0.0], [6.018, 4.012, 0.0], [2.006, 0.0, 0.0], [2.006, 4.012, 0.0], [6.018, 6.018, 1.552], [6.018, 2.006, 1.552], [2.006, 6.018, 1.552], [2.006, 2.006, 1.552], [0.0, 6.018, 3.104], [0.0, 2.006, 3.104], [4.012, 6.018, 3.104], [4.012, 2.006, 3.104], [0.0, 0.0, 4.398], [8.024, 4.012, 4.398], [4.012, 8.024, 4.398], [4.012, 4.012, 4.398], [6.018, -0.006, 5.702], [6.017, 4.006, 5.702], [2.006, -0.006, 5.702], [2.006, 4.006, 5.702], [6.008, 6.011, 7.264], [2.012, 6.011, 7.264], [1.996, 1.999, 7.264], [6.024, 1.999, 7.264], [4.01, 6.006, 8.821], [8.022, 1.994, 8.821], [4.01, 1.992, 8.808], [8.022, 6.004, 8.808], [-0.001, 7.994, 10.1], [4.011, 3.982, 10.1], [-0.0, 4.014, 10.104], [4.012, 0.002, 10.104], [6.018, 7.998, 11.456], [2.006, 3.986, 11.456], [6.014, 3.986, 11.455], [2.002, 7.998, 11.455], [6.649, 5.989, 13.07], [2.637, 1.978, 13.07], [1.369, 5.99, 13.07], [5.381, 1.979, 13.07], [-0.003, 3.361, 13.054], [4.009, 7.373, 13.054], [8.022, 0.596, 13.056], [4.01, 4.607, 13.056], [2.003, 3.983, 14.398], [2.003, 7.994, 14.398], [6.014, 7.994, 14.398], [6.015, 3.983, 14.398], [8.021, 4.651, 15.517], [4.009, 0.639, 15.517], [8.02, 7.325, 15.517], [4.009, 3.313, 15.517], [2.675, 5.988, 15.521], [6.687, 1.976, 15.521], [5.342, 5.988, 15.522], [1.331, 1.976, 15.522], [6.015, 3.982, 16.684], [2.003, 7.994, 16.684], [6.015, 7.994, 16.685], [2.003, 3.982, 16.685], [6.668, 5.988, 17.976], [2.656, 1.976, 17.976], [8.021, 0.622, 17.977], [4.009, 4.634, 17.977], [5.362, 1.976, 17.976], [1.35, 5.988, 17.976], [4.009, 7.341, 17.977], [8.021, 3.329, 17.977], [6.014, 7.994, 19.209], [2.003, 3.982, 19.209], [6.015, 3.981, 19.21], [2.003, 7.993, 19.21], [6.668, 1.975, 20.442], [2.656, 5.987, 20.442], [8.021, 4.633, 20.443], [4.009, 0.622, 20.443], [5.36, 5.988, 20.44], [1.348, 1.976, 20.44], [4.008, 3.329, 20.443], [8.02, 7.341, 20.443], [6.014, 3.982, 21.732], [2.002, 7.994, 21.732], [6.014, 7.993, 21.734], [2.002, 3.981, 21.734]]}}, {"contact_face": "(110)", "contact_strains_percent": [-1.1, -1.9], "area_angstrom2": 96.6, "formula": "Al24B30In24P56Ta67", "electron_barrier_eV": 1.03, "hole_barrier_eV": 1.2, "interface_energy_J_per_m2": 1.12, "rough_electron_barriers_at_the_semiconductors_upper_and_lower_faces_from_the_field_in_its_middle_eV": [0.89, 1.17], "k_mesh": [4, 2, 1], "largest_force_eV_per_angstrom": 0.106, "relaxation_settled": true, "thickest_mixed_layer_angstrom": 0.3, "contact_atoms": 97, "contact_atoms_over_3.6_angstrom_from_the_semiconductors": 55, "structure_from_the_learned_potential": {"lattice_angstrom": [[-8.024, 0.0, 0.0], [-4.012, -12.035, 0.0], [-4.517, -4.825, 38.034]], "species": ["Ta", "Ta", "Ta", "Ta", "Ta", "B", "B", "B", "B", "B", "B", "B", "B", "B", "B", "Ta", "Ta", "Ta", "Ta", "Ta", "P", "P", "Ta", "Ta", "Ta", "Ta", "Ta", "Ta", "Ta", "Ta", "P", "P", "P", "P", "P", "In", "In", "In", "In", "In", "In", "P", "P", "P", "P", "P", "P", "Al", "Al", "Al", "Al", "Al", "Al", "P", "P", "P", "P", "P", "P", "In", "In", "In", "In", "In", "In", "P", "P", "P", "P", "P", "P", "Al", "Al", "Al", "Al", "Al", "Al", "P", "P", "P", "P", "P", "P", "In", "In", "In", "In", "In", "In", "P", "P", "P", "P", "P", "P", "Al", "Al", "Al", "Al", "Al", "Al", "P", "P", "P", "P", "P", "P", "In", "In", "In", "In", "In", "In", "P", "P", "P", "P", "P", "P", "Al", "Al", "Al", "Al", "Al", "Al", "P", "P", "P", "P", "P", "P", "P", "Ta", "Ta", "Ta", "Ta", "Ta", "Ta", "Ta", "Ta", "Ta", "Ta", "Ta", "Ta", "Ta", "Ta", "B", "B", "B", "B", "B", "B", "B", "B", "B", "B", "Ta", "Ta", "Ta", "Ta", "Ta", "Ta", "Ta", "Ta", "Ta", "Ta", "Ta", "Ta", "Ta", "Ta", "Ta", "Ta", "Ta", "Ta", "Ta", "Ta", "B", "B", "B", "B", "B", "B", "B", "B", "B", "B", "Ta", "Ta", "Ta", "Ta", "Ta", "Ta", "Ta", "Ta", "Ta", "Ta", "Ta", "Ta", "Ta", "Ta", "Ta"], "cartesian_positions_angstrom": [[-1.369, -3.969, -15.533], [-9.409, -8.775, -15.498], [-5.393, -11.187, -15.488], [-5.381, -1.581, -15.483], [-5.377, -6.388, -15.478], [-7.489, -2.452, -15.004], [-7.484, -7.253, -14.997], [-7.451, -5.432, -14.923], [-7.492, -10.249, -14.88], [-7.471, -0.619, -14.825], [-3.48, -0.115, -14.799], [-3.468, -9.736, -14.781], [-3.458, -3.051, -14.788], [-3.485, -7.831, -14.774], [-3.45, -4.92, -14.773], [-1.571, -1.562, -14.223], [-9.586, -6.363, -14.16], [-5.651, -8.819, -14.084], [-9.576, -11.26, -14.034], [-5.61, -4.027, -14.048], [-8.144, -9.212, -13.172], [-7.978, -4.476, -13.122], [-4.129, -1.632, -12.908], [-4.076, -11.256, -12.869], [-4.218, -6.334, -12.832], [-7.055, -1.89, -12.814], [-7.071, -6.757, -12.797], [-10.685, -8.757, -12.766], [-2.475, -3.967, -12.782], [-6.802, -11.231, -12.743], [-1.56, -1.237, -11.754], [-4.953, -8.704, -11.692], [-9.807, -6.661, -11.685], [-4.753, -3.897, -11.678], [-5.794, -0.028, -11.572], [-5.944, -6.025, -10.098], [-10.093, -9.787, -10.042], [-6.045, -10.322, -9.916], [-6.095, -2.221, -9.891], [-1.99, -2.566, -9.622], [-1.927, -5.381, -9.545], [-8.081, -9.973, -8.372], [-4.021, -10.081, -8.335], [-4.056, -6.021, -8.32], [-4.082, -1.986, -8.311], [-7.855, -5.959, -8.268], [-8.001, -2.014, -8.18], [-4.02, -8.053, -7.041], [-8.06, -11.98, -7.042], [-8.002, -8.003, -7.02], [-4.048, -4.011, -6.996], [-12.035, -12.007, -6.968], [-7.959, -4.011, -6.91], [-10.026, -8.023, -5.728], [-2.01, -4.021, -5.709], [-6.008, -8.028, -5.702], [-5.982, -4.009, -5.633], [-10.026, -12.03, -5.688], [-6.05, -12.032, -5.715], [-10.03, -10.03, -4.14], [-2.006, -6.018, -4.14], [-6.018, -10.03, -4.14], [-6.018, -6.018, -4.14], [-6.018, -2.006, -4.14], [-2.006, -2.006, -4.14], [-8.024, -10.03, -2.588], [-8.024, -6.018, -2.588], [-4.012, -10.03, -2.588], [-4.012, -6.018, -2.588], [-4.012, -2.006, -2.588], [-8.024, -2.006, -2.588], [-8.024, -8.024, -1.294], [-8.024, -4.012, -1.294], [-4.012, -8.024, -1.294], [-4.012, -4.012, -1.294], [-8.024, -12.035, -1.294], [0.0, 0.0, -1.294], [-10.03, -8.024, 0.0], [-2.006, -4.012, 0.0], [-6.018, -8.024, 0.0], [-6.018, -4.012, 0.0], [-10.03, -12.035, 0.0], [-6.018, -12.035, 0.0], [-10.03, -10.03, 1.552], [-2.006, -6.018, 1.552], [-6.018, -10.03, 1.552], [-6.018, -6.018, 1.552], [-6.018, -2.006, 1.552], [-2.006, -2.006, 1.552], [-8.024, -10.03, 3.104], [-8.024, -6.018, 3.104], [-4.012, -10.03, 3.104], [-4.012, -6.018, 3.104], [-4.012, -2.006, 3.104], [-8.024, -2.006, 3.104], [-8.024, -8.024, 4.398], [-8.024, -4.012, 4.398], [-4.012, -8.024, 4.398], [-4.012, -4.012, 4.398], [-8.024, -12.035, 4.398], [0.0, 0.0, 4.398], [-10.028, -7.999, 5.72], [-2.003, -4.073, 5.725], [-6.016, -7.991, 5.626], [-6.02, -3.959, 5.721], [-10.032, -12.063, 5.709], [-6.018, -12.078, 5.69], [-6.023, -9.994, 7.122], [-6.008, -6.013, 7.18], [-10.049, -10.039, 7.215], [-2.02, -2.061, 7.254], [-6.04, -1.975, 7.354], [-9.998, -6.04, 7.367], [-7.995, -10.041, 8.691], [-4.068, -10.072, 8.712], [-4.099, -6.073, 8.836], [-3.989, -2.055, 8.883], [-7.882, -6.043, 8.876], [-8.087, -2.043, 8.916], [-7.453, -11.998, 10.001], [-4.736, -12.01, 10.014], [-4.081, -8.134, 10.064], [-7.943, -8.129, 10.074], [-4.002, -4.103, 10.195], [-7.967, -4.061, 10.253], [-1.94, -5.232, 11.32], [-10.018, -7.584, 11.325], [-6.012, -8.315, 11.65], [-5.99, -3.522, 11.746], [-2.038, -1.902, 11.893], [-8.615, -11.201, 11.891], [-3.818, -11.188, 12.016], [-6.263, -11.256, 12.763], [-7.346, -6.391, 12.865], [-3.384, -3.915, 12.896], [-3.494, -8.915, 12.888], [-7.485, -1.427, 12.923], [-8.579, -8.91, 12.951], [-4.602, -1.455, 13.013], [-4.701, -6.384, 13.02], [-8.644, -3.916, 13.036], [-10.082, -6.384, 14.028], [-10.153, -11.212, 14.072], [-6.074, -3.968, 14.22], [-6.059, -8.759, 14.223], [-2.062, -1.597, 14.356], [-8.007, -7.351, 14.884], [-8.009, -5.427, 14.903], [-7.935, -10.266, 14.91], [-4.0, -4.942, 14.929], [-3.926, -0.091, 14.927], [-3.966, -7.806, 14.934], [-3.998, -2.996, 14.963], [-7.972, -2.522, 14.981], [-7.978, -0.652, 15.046], [-3.969, -9.71, 15.017], [-9.892, -8.79, 15.536], [-5.877, -1.543, 15.6], [-1.911, -4.009, 15.614], [-5.924, -6.386, 15.608], [-5.863, -11.181, 15.636], [-8.68, -6.389, 17.006], [-4.65, -8.77, 17.04], [-8.664, -11.19, 17.007], [-0.638, -1.578, 17.081], [-4.666, -3.977, 17.044], [-7.333, -3.985, 16.981], [-3.314, -6.378, 16.94], [-7.335, -8.789, 16.96], [-11.324, -11.187, 16.944], [-3.323, -1.566, 17.004], [-5.988, -6.378, 18.374], [-9.987, -8.784, 18.35], [-5.983, -11.193, 18.361], [-5.981, -1.57, 18.387], [-1.972, -3.975, 18.38], [-7.986, -5.182, 19.064], [-3.957, -7.582, 19.05], [-7.98, -9.996, 19.064], [-7.969, -0.353, 19.063], [-3.969, -2.792, 19.086], [-7.986, -7.586, 19.062], [-3.956, -9.982, 19.046], [-3.971, -0.347, 19.077], [-7.979, -2.799, 19.084], [-3.961, -5.158, 19.057], [-9.996, -6.382, 19.756], [-5.981, -8.784, 19.743], [-9.991, -11.188, 19.76], [-1.972, -1.564, 19.766], [-5.986, -3.981, 19.766], [-8.662, -8.798, 21.122], [-4.66, -11.18, 21.043], [-4.658, -1.568, 21.129], [-8.678, -3.992, 21.109], [-4.656, -6.357, 21.048], [-7.336, -6.392, 21.158], [-3.304, -8.781, 21.14], [-7.335, -11.2, 21.179], [-7.336, -1.575, 21.164], [-3.314, -3.964, 21.185]]}, "structure_relaxed_in_r2scan": {"lattice_angstrom": [[-8.024, 0.0, 0.0], [-4.012, -12.035, 0.0], [-4.343, -4.845, 38.026]], "species": ["Ta", "Ta", "Ta", "Ta", "Ta", "B", "B", "B", "B", "B", "B", "B", "B", "B", "B", "Ta", "Ta", "Ta", "Ta", "Ta", "P", "P", "Ta", "Ta", "Ta", "Ta", "Ta", "Ta", "Ta", "Ta", "P", "P", "P", "P", "P", "In", "In", "In", "In", "In", "In", "P", "P", "P", "P", "P", "P", "Al", "Al", "Al", "Al", "Al", "Al", "P", "P", "P", "P", "P", "P", "In", "In", "In", "In", "In", "In", "P", "P", "P", "P", "P", "P", "Al", "Al", "Al", "Al", "Al", "Al", "P", "P", "P", "P", "P", "P", "In", "In", "In", "In", "In", "In", "P", "P", "P", "P", "P", "P", "Al", "Al", "Al", "Al", "Al", "Al", "P", "P", "P", "P", "P", "P", "In", "In", "In", "In", "In", "In", "P", "P", "P", "P", "P", "P", "Al", "Al", "Al", "Al", "Al", "Al", "P", "P", "P", "P", "P", "P", "P", "Ta", "Ta", "Ta", "Ta", "Ta", "Ta", "Ta", "Ta", "Ta", "Ta", "Ta", "Ta", "Ta", "Ta", "B", "B", "B", "B", "B", "B", "B", "B", "B", "B", "Ta", "Ta", "Ta", "Ta", "Ta", "Ta", "Ta", "Ta", "Ta", "Ta", "Ta", "Ta", "Ta", "Ta", "Ta", "Ta", "Ta", "Ta", "Ta", "Ta", "B", "B", "B", "B", "B", "B", "B", "B", "B", "B", "Ta", "Ta", "Ta", "Ta", "Ta", "Ta", "Ta", "Ta", "Ta", "Ta", "Ta", "Ta", "Ta", "Ta", "Ta"], "cartesian_positions_angstrom": [[-1.563, -3.968, -15.524], [-9.592, -8.759, -15.476], [-5.578, -11.197, -15.47], [-5.58, -1.567, -15.475], [-5.56, -6.39, -15.48], [-7.67, -2.501, -15.003], [-7.671, -7.29, -14.996], [-7.637, -5.439, -14.934], [-7.678, -10.26, -14.884], [-7.66, -0.611, -14.8], [-3.69, -0.142, -14.807], [-3.648, -9.751, -14.734], [-3.66, -3.025, -14.796], [-3.664, -7.8, -14.781], [-3.633, -4.944, -14.776], [-1.749, -1.566, -14.263], [-9.742, -6.352, -14.127], [-5.835, -8.824, -14.106], [-9.767, -11.219, -14.021], [-5.838, -4.022, -14.081], [-8.32, -9.24, -12.974], [-8.145, -4.548, -13.02], [-4.338, -1.636, -12.921], [-4.294, -11.255, -12.84], [-4.443, -6.298, -12.856], [-7.288, -1.955, -12.818], [-7.16, -6.794, -12.777], [-10.856, -8.69, -12.746], [-2.609, -3.896, -12.712], [-7.015, -11.28, -12.726], [-1.825, -1.322, -11.798], [-5.15, -8.645, -11.728], [-10.271, -6.462, -11.67], [-4.943, -3.88, -11.681], [-6.026, -0.106, -11.581], [-5.944, -6.092, -10.093], [-10.164, -9.744, -10.079], [-6.065, -10.334, -9.938], [-5.957, -2.125, -9.841], [-1.963, -2.635, -9.629], [-1.933, -5.433, -9.457], [-8.126, -9.999, -8.425], [-4.056, -10.069, -8.342], [-4.09, -6.026, -8.28], [-3.998, -1.989, -8.257], [-7.834, -5.996, -8.263], [-7.95, -2.028, -8.243], [-4.037, -8.069, -7.019], [-8.046, -11.965, -7.032], [-8.016, -8.049, -7.033], [-4.037, -4.022, -6.968], [-12.022, -12.007, -6.998], [-7.934, -4.021, -6.935], [-10.033, -8.025, -5.721], [-1.983, -4.016, -5.711], [-6.03, -8.033, -5.696], [-5.981, -4.006, -5.626], [-10.027, -12.03, -5.691], [-6.028, -12.034, -5.716], [-10.03, -10.03, -4.14], [-2.006, -6.018, -4.14], [-6.018, -10.03, -4.14], [-6.018, -6.018, -4.14], [-6.018, -2.006, -4.14], [-2.006, -2.006, -4.14], [-8.024, -10.03, -2.588], [-8.024, -6.018, -2.588], [-4.012, -10.03, -2.588], [-4.012, -6.018, -2.588], [-4.012, -2.006, -2.588], [-8.024, -2.006, -2.588], [-8.024, -8.024, -1.294], [-8.024, -4.012, -1.294], [-4.012, -8.024, -1.294], [-4.012, -4.012, -1.294], [-8.024, -12.035, -1.294], [0.0, 0.0, -1.294], [-10.03, -8.024, 0.0], [-2.006, -4.012, 0.0], [-6.018, -8.024, 0.0], [-6.018, -4.012, 0.0], [-10.03, -12.035, 0.0], [-6.018, -12.035, 0.0], [-10.03, -10.03, 1.552], [-2.006, -6.018, 1.552], [-6.018, -10.03, 1.552], [-6.018, -6.018, 1.552], [-6.018, -2.006, 1.552], [-2.006, -2.006, 1.552], [-8.024, -10.03, 3.104], [-8.024, -6.018, 3.104], [-4.012, -10.03, 3.104], [-4.012, -6.018, 3.104], [-4.012, -2.006, 3.104], [-8.024, -2.006, 3.104], [-8.024, -8.024, 4.398], [-8.024, -4.012, 4.398], [-4.012, -8.024, 4.398], [-4.012, -4.012, 4.398], [-8.024, -12.035, 4.398], [0.0, 0.0, 4.398], [-10.028, -8.0, 5.707], [-2.004, -4.08, 5.726], [-6.018, -7.964, 5.639], [-6.018, -3.963, 5.735], [-10.031, -12.058, 5.701], [-6.017, -12.062, 5.705], [-6.018, -9.965, 7.127], [-6.006, -6.003, 7.23], [-10.042, -10.034, 7.199], [-2.005, -2.07, 7.249], [-6.03, -1.967, 7.347], [-10.002, -6.055, 7.368], [-8.002, -10.021, 8.685], [-4.048, -10.029, 8.698], [-4.078, -6.046, 8.889], [-3.975, -2.043, 8.875], [-7.911, -6.035, 8.916], [-8.073, -2.045, 8.901], [-7.427, -11.977, 9.95], [-4.693, -11.986, 9.948], [-4.051, -8.127, 10.103], [-7.937, -8.14, 10.103], [-4.028, -4.055, 10.227], [-7.948, -4.039, 10.287], [-1.938, -5.284, 11.414], [-9.994, -7.626, 11.379], [-6.009, -8.429, 11.728], [-5.959, -3.332, 11.82], [-2.005, -1.899, 11.945], [-8.527, -11.229, 11.901], [-3.693, -11.214, 11.92], [-6.123, -11.26, 12.632], [-7.396, -6.447, 12.899], [-3.424, -3.91, 12.92], [-3.486, -8.959, 12.942], [-7.466, -1.421, 12.991], [-8.563, -8.962, 12.986], [-4.571, -1.431, 13.051], [-4.686, -6.445, 13.014], [-8.594, -3.904, 13.023], [-10.079, -6.419, 14.127], [-10.116, -11.228, 14.064], [-6.06, -4.017, 14.26], [-6.05, -8.821, 14.279], [-2.044, -1.595, 14.405], [-8.018, -7.419, 14.921], [-8.016, -5.395, 14.929], [-7.964, -10.2, 15.004], [-4.005, -5.065, 14.939], [-3.963, -0.218, 15.028], [-3.979, -7.763, 14.957], [-4.01, -2.937, 14.985], [-7.979, -2.594, 15.007], [-7.985, -0.62, 15.077], [-3.972, -9.785, 15.049], [-9.939, -8.827, 15.578], [-5.928, -1.576, 15.652], [-1.953, -4.042, 15.62], [-5.952, -6.424, 15.63], [-5.904, -11.212, 15.657], [-8.676, -6.418, 17.009], [-4.651, -8.794, 17.032], [-8.685, -11.22, 17.005], [-0.642, -1.614, 17.077], [-4.658, -4.007, 17.027], [-7.339, -4.011, 17.028], [-3.319, -6.403, 17.004], [-7.343, -8.819, 17.018], [-11.34, -11.216, 16.999], [-3.337, -1.596, 17.063], [-5.954, -6.402, 18.402], [-9.962, -8.813, 18.38], [-5.957, -11.224, 18.381], [-5.952, -1.598, 18.417], [-1.943, -4.002, 18.401], [-8.002, -5.362, 19.076], [-3.978, -7.755, 19.074], [-8.001, -10.173, 19.09], [-7.991, -0.536, 19.089], [-3.986, -2.97, 19.105], [-8.001, -7.461, 19.079], [-3.976, -9.862, 19.071], [-3.987, -0.232, 19.098], [-7.995, -2.677, 19.106], [-3.98, -5.028, 19.092], [-10.054, -6.412, 19.762], [-6.035, -8.813, 19.755], [-10.053, -11.22, 19.774], [-2.023, -1.594, 19.78], [-6.046, -4.006, 19.772], [-8.67, -8.823, 21.115], [-4.662, -11.22, 21.036], [-4.659, -1.597, 21.128], [-8.683, -4.025, 21.094], [-4.652, -6.383, 21.049], [-7.347, -6.418, 21.17], [-3.313, -8.81, 21.156], [-7.334, -11.218, 21.2], [-7.342, -1.607, 21.181], [-3.318, -3.988, 21.22]]}}, {"contact_face": "(110)", "contact_strains_percent": [1.4, -4.4], "area_angstrom2": 96.6, "formula": "Al24B30In24P56Ta73", "electron_barrier_eV": 0.95, "hole_barrier_eV": 1.28, "interface_energy_J_per_m2": 1.21, "rough_electron_barriers_at_the_semiconductors_upper_and_lower_faces_from_the_field_in_its_middle_eV": [0.77, 1.13], "k_mesh": [4, 2, 1], "largest_force_eV_per_angstrom": 0.107, "relaxation_settled": true, "thickest_mixed_layer_angstrom": 0.6, "contact_atoms": 103, "contact_atoms_over_3.6_angstrom_from_the_semiconductors": 64, "structure_from_the_learned_potential": {"lattice_angstrom": [[-8.024, 0.0, 0.0], [-4.012, -12.035, 0.0], [4.135, 2.199, 38.727]], "species": ["Ta", "Ta", "Ta", "Ta", "Ta", "B", "B", "B", "B", "B", "B", "B", "B", "B", "B", "Ta", "Ta", "Ta", "Ta", "Ta", "P", "Ta", "Ta", "Ta", "Ta", "Ta", "P", "Ta", "Ta", "Ta", "P", "P", "P", "P", "In", "In", "In", "In", "In", "In", "P", "P", "P", "P", "P", "P", "Al", "Al", "Al", "Al", "Al", "Al", "P", "P", "P", "P", "P", "P", "In", "In", "In", "In", "In", "In", "P", "P", "P", "P", "P", "P", "Al", "Al", "Al", "Al", "Al", "Al", "P", "P", "P", "P", "P", "P", "In", "In", "In", "In", "In", "In", "P", "P", "P", "P", "P", "P", "Al", "Al", "Al", "Al", "Al", "Al", "P", "P", "P", "P", "P", "P", "In", "In", "In", "In", "In", "In", "P", "P", "P", "P", "P", "P", "Al", "Al", "Al", "Al", "Al", "Al", "P", "P", "P", "P", "P", "P", "P", "P", "Ta", "Ta", "Ta", "Ta", "Ta", "Ta", "Ta", "Ta", "Ta", "Ta", "Ta", "Ta", "Ta", "Ta", "Ta", "Ta", "Ta", "Ta", "Ta", "Ta", "B", "B", "B", "B", "B", "B", "B", "B", "B", "B", "Ta", "Ta", "Ta", "Ta", "Ta", "Ta", "Ta", "Ta", "Ta", "Ta", "Ta", "Ta", "Ta", "Ta", "Ta", "Ta", "Ta", "Ta", "Ta", "Ta", "B", "B", "B", "B", "B", "B", "B", "B", "B", "B", "Ta", "Ta", "Ta", "Ta", "Ta", "Ta", "Ta", "Ta", "Ta", "Ta", "Ta", "Ta", "Ta", "Ta", "Ta"], "cartesian_positions_angstrom": [[-4.1, -9.638, -15.333], [-8.129, -11.931, -15.258], [-8.052, -2.371, -15.256], [-4.07, -4.799, -15.206], [-8.139, -7.145, -15.18], [-4.32, -2.223, -14.741], [-1.872, -3.723, -14.726], [-4.32, -7.12, -14.651], [-9.989, -8.537, -14.635], [-4.274, -11.934, -14.576], [-5.937, -10.968, -14.561], [-5.955, -6.188, -14.516], [-8.352, -9.485, -14.511], [-5.906, -1.347, -14.529], [-8.365, -4.666, -14.512], [-2.136, -1.261, -13.979], [-6.161, -8.556, -13.835], [-10.163, -10.911, -13.759], [-6.096, -3.679, -13.736], [-2.222, -6.079, -13.641], [-3.429, -8.521, -13.121], [-7.448, -1.256, -12.643], [-7.452, -10.89, -12.596], [-4.71, -10.769, -12.585], [-4.491, -1.527, -12.594], [-7.514, -5.916, -12.565], [-3.8, -4.172, -12.484], [-1.252, -3.527, -12.513], [-8.937, -8.372, -12.467], [-4.831, -6.369, -12.463], [-1.829, -0.839, -11.53], [-7.048, -3.586, -11.418], [-6.629, -8.117, -11.391], [-9.734, -11.72, -11.319], [-9.851, -6.116, -10.285], [-9.883, -9.474, -9.859], [-6.069, -10.144, -9.808], [-6.108, -5.774, -9.79], [-1.989, -2.765, -9.739], [-6.165, -1.886, -9.645], [-3.902, -6.001, -8.498], [-3.949, -9.994, -8.374], [-8.101, -6.005, -8.273], [-4.018, -2.052, -8.315], [-8.006, -10.035, -8.184], [-8.146, -1.979, -8.13], [-3.997, -7.978, -7.078], [-4.028, -4.07, -7.029], [-4.009, -0.023, -6.983], [-7.974, -8.0, -6.956], [-4.023, -11.955, -6.976], [-8.033, -4.031, -6.929], [-10.03, -8.017, -5.72], [-2.042, -4.016, -5.693], [-5.957, -8.004, -5.702], [-6.003, -4.037, -5.692], [-10.033, -12.044, -5.699], [-6.024, -12.024, -5.685], [-10.03, -10.03, -4.14], [-2.006, -6.018, -4.14], [-6.018, -10.03, -4.14], [-6.018, -6.018, -4.14], [-6.018, -2.006, -4.14], [-2.006, -2.006, -4.14], [-8.024, -10.03, -2.588], [-8.024, -6.018, -2.588], [-4.012, -10.03, -2.588], [-4.012, -6.018, -2.588], [-4.012, -2.006, -2.588], [-8.024, -2.006, -2.588], [-8.024, -8.024, -1.294], [-8.024, -4.012, -1.294], [-4.012, -8.024, -1.294], [-4.012, -4.012, -1.294], [-8.024, -12.035, -1.294], [0.0, 0.0, -1.294], [-10.03, -8.024, 0.0], [-2.006, -4.012, 0.0], [-6.018, -8.024, 0.0], [-6.018, -4.012, 0.0], [-10.03, -12.035, 0.0], [-6.018, -12.035, 0.0], [-10.03, -10.03, 1.552], [-2.006, -6.018, 1.552], [-6.018, -10.03, 1.552], [-6.018, -6.018, 1.552], [-6.018, -2.006, 1.552], [-2.006, -2.006, 1.552], [-8.024, -10.03, 3.104], [-8.024, -6.018, 3.104], [-4.012, -10.03, 3.104], [-4.012, -6.018, 3.104], [-4.012, -2.006, 3.104], [-8.024, -2.006, 3.104], [-8.024, -8.024, 4.398], [-8.024, -4.012, 4.398], [-4.012, -8.024, 4.398], [-4.012, -4.012, 4.398], [-8.024, -12.035, 4.398], [0.0, 0.0, 4.398], [-10.05, -7.945, 5.71], [-2.029, -4.076, 5.74], [-5.997, -7.947, 5.71], [-5.994, -4.075, 5.74], [-10.016, -12.072, 5.658], [-6.031, -12.071, 5.663], [-5.987, -10.021, 7.107], [-10.063, -10.024, 7.098], [-2.032, -2.035, 7.219], [-5.995, -2.032, 7.216], [-5.894, -6.022, 7.42], [-2.139, -6.02, 7.424], [-8.03, -9.89, 8.616], [-4.008, -10.242, 8.645], [-8.022, -1.973, 8.699], [-8.025, -5.99, 8.848], [-4.017, -1.924, 8.815], [-4.02, -6.093, 9.258], [-7.992, -11.836, 9.863], [-4.005, -8.314, 9.969], [-8.026, -3.936, 10.005], [-8.034, -8.036, 10.022], [-8.044, -0.072, 10.209], [-4.0, -2.72, 11.125], [-10.111, -8.255, 11.623], [-5.995, -11.036, 11.57], [-1.906, -4.202, 11.574], [-6.154, -4.248, 11.64], [-10.061, -11.084, 11.584], [-5.962, -8.341, 11.575], [-6.162, -1.337, 11.628], [-1.878, -1.381, 11.604], [-4.018, -5.269, 12.212], [-3.993, -9.782, 12.403], [-3.999, -0.209, 12.453], [-8.016, -2.74, 12.485], [-8.004, -7.372, 12.57], [-9.344, -9.813, 13.718], [-6.664, -9.824, 13.808], [-2.664, -2.647, 13.835], [-5.338, -2.657, 13.731], [-5.333, -7.406, 13.839], [-6.67, -5.047, 13.999], [-2.663, -7.421, 13.977], [-9.372, -5.052, 13.866], [-1.311, -0.214, 13.846], [-6.672, -0.211, 13.957], [-3.978, -4.992, 15.119], [-3.973, -9.789, 15.146], [-3.97, -0.172, 15.143], [-7.988, -2.569, 15.172], [-7.985, -7.377, 15.205], [-8.178, -9.734, 15.861], [-4.184, -7.308, 15.93], [-8.202, -4.894, 15.935], [-4.169, -2.512, 15.858], [-8.191, -0.082, 15.907], [-9.829, -8.783, 15.891], [-5.816, -6.359, 15.938], [-1.833, -3.934, 15.914], [-5.812, -1.564, 15.87], [-5.841, -11.148, 15.896], [-10.036, -11.106, 16.574], [-6.027, -8.702, 16.584], [-10.059, -6.276, 16.614], [-6.018, -3.88, 16.587], [-2.027, -1.471, 16.578], [-7.356, -11.06, 17.892], [-3.343, -8.645, 17.897], [-7.355, -6.233, 17.91], [-3.347, -3.832, 17.908], [-7.354, -1.426, 17.891], [-8.666, -8.646, 18.008], [-4.656, -6.227, 18.037], [-8.671, -3.82, 18.034], [-4.655, -1.424, 18.002], [-4.657, -11.047, 18.014], [-5.977, -8.595, 19.327], [-10.001, -6.176, 19.343], [-5.977, -3.78, 19.338], [-1.97, -1.376, 19.328], [-9.991, -11.001, 19.32], [-6.191, -10.924, 20.015], [-10.205, -8.517, 20.022], [-6.19, -6.11, 20.033], [-2.181, -3.7, 20.043], [-6.186, -1.306, 20.01], [-7.826, -9.979, 20.022], [-3.819, -7.569, 20.032], [-7.829, -5.157, 20.038], [-3.809, -2.754, 20.044], [-7.829, -0.352, 20.016], [-4.024, -0.277, 20.714], [-4.026, -9.901, 20.716], [-8.041, -7.497, 20.693], [-4.026, -5.084, 20.749], [-8.038, -2.677, 20.736], [-1.348, -0.226, 22.009], [-9.356, -9.85, 22.021], [-5.354, -7.436, 22.042], [-9.37, -5.043, 22.044], [-5.335, -2.642, 22.028], [-6.659, -9.851, 22.15], [-2.664, -7.434, 22.16], [-6.67, -5.022, 22.167], [-2.642, -2.636, 22.195], [-6.66, -0.224, 22.126]]}, "structure_relaxed_in_r2scan": {"lattice_angstrom": [[-8.024, 0.0, 0.0], [-4.012, -12.035, 0.0], [4.179, 2.177, 38.742]], "species": ["Ta", "Ta", "Ta", "Ta", "Ta", "B", "B", "B", "B", "B", "B", "B", "B", "B", "B", "Ta", "Ta", "Ta", "Ta", "Ta", "P", "Ta", "Ta", "Ta", "Ta", "Ta", "P", "Ta", "Ta", "Ta", "P", "P", "P", "P", "In", "In", "In", "In", "In", "In", "P", "P", "P", "P", "P", "P", "Al", "Al", "Al", "Al", "Al", "Al", "P", "P", "P", "P", "P", "P", "In", "In", "In", "In", "In", "In", "P", "P", "P", "P", "P", "P", "Al", "Al", "Al", "Al", "Al", "Al", "P", "P", "P", "P", "P", "P", "In", "In", "In", "In", "In", "In", "P", "P", "P", "P", "P", "P", "Al", "Al", "Al", "Al", "Al", "Al", "P", "P", "P", "P", "P", "P", "In", "In", "In", "In", "In", "In", "P", "P", "P", "P", "P", "P", "Al", "Al", "Al", "Al", "Al", "Al", "P", "P", "P", "P", "P", "P", "P", "P", "Ta", "Ta", "Ta", "Ta", "Ta", "Ta", "Ta", "Ta", "Ta", "Ta", "Ta", "Ta", "Ta", "Ta", "Ta", "Ta", "Ta", "Ta", "Ta", "Ta", "B", "B", "B", "B", "B", "B", "B", "B", "B", "B", "Ta", "Ta", "Ta", "Ta", "Ta", "Ta", "Ta", "Ta", "Ta", "Ta", "Ta", "Ta", "Ta", "Ta", "Ta", "Ta", "Ta", "Ta", "Ta", "Ta", "B", "B", "B", "B", "B", "B", "B", "B", "B", "B", "Ta", "Ta", "Ta", "Ta", "Ta", "Ta", "Ta", "Ta", "Ta", "Ta", "Ta", "Ta", "Ta", "Ta", "Ta"], "cartesian_positions_angstrom": [[-4.145, -9.623, -15.342], [-8.178, -11.93, -15.249], [-8.092, -2.336, -15.27], [-4.118, -4.76, -15.213], [-8.188, -7.114, -15.183], [-4.342, -2.235, -14.742], [-1.932, -3.65, -14.722], [-4.381, -7.098, -14.661], [-10.032, -8.527, -14.656], [-4.314, -11.917, -14.598], [-6.008, -10.929, -14.579], [-6.022, -6.15, -14.521], [-8.374, -9.485, -14.516], [-5.965, -1.327, -14.537], [-8.401, -4.636, -14.528], [-2.179, -1.23, -14.013], [-6.212, -8.529, -13.839], [-10.221, -10.875, -13.774], [-6.151, -3.678, -13.771], [-2.271, -6.058, -13.692], [-3.574, -8.475, -13.057], [-7.519, -1.232, -12.698], [-7.5, -10.859, -12.598], [-4.772, -10.762, -12.615], [-4.544, -1.563, -12.577], [-7.58, -5.906, -12.565], [-3.831, -4.16, -12.525], [-1.321, -3.49, -12.491], [-9.084, -8.338, -12.464], [-4.904, -6.32, -12.477], [-1.936, -0.824, -11.546], [-7.093, -3.569, -11.438], [-6.787, -8.2, -11.416], [-9.834, -11.788, -11.329], [-9.835, -5.924, -10.295], [-9.92, -9.482, -9.882], [-6.047, -10.163, -9.818], [-6.092, -5.886, -9.803], [-1.98, -2.725, -9.705], [-6.096, -1.928, -9.668], [-3.877, -6.014, -8.497], [-3.95, -9.997, -8.364], [-8.094, -6.006, -8.286], [-3.996, -2.056, -8.268], [-8.017, -10.046, -8.225], [-8.093, -1.981, -8.157], [-3.99, -7.983, -7.071], [-4.014, -4.086, -7.024], [-4.013, -0.012, -6.976], [-7.977, -8.016, -6.975], [-4.021, -11.967, -6.978], [-8.003, -4.032, -6.94], [-10.021, -8.02, -5.71], [-2.018, -4.018, -5.691], [-5.964, -8.005, -5.702], [-5.99, -4.035, -5.681], [-10.035, -12.039, -5.688], [-6.022, -12.026, -5.68], [-10.03, -10.03, -4.14], [-2.006, -6.018, -4.14], [-6.018, -10.03, -4.14], [-6.018, -6.018, -4.14], [-6.018, -2.006, -4.14], [-2.006, -2.006, -4.14], [-8.024, -10.03, -2.588], [-8.024, -6.018, -2.588], [-4.012, -10.03, -2.588], [-4.012, -6.018, -2.588], [-4.012, -2.006, -2.588], [-8.024, -2.006, -2.588], [-8.024, -8.024, -1.294], [-8.024, -4.012, -1.294], [-4.012, -8.024, -1.294], [-4.012, -4.012, -1.294], [-8.024, -12.035, -1.294], [0.0, 0.0, -1.294], [-10.03, -8.024, 0.0], [-2.006, -4.012, 0.0], [-6.018, -8.024, 0.0], [-6.018, -4.012, 0.0], [-10.03, -12.035, 0.0], [-6.018, -12.035, 0.0], [-10.03, -10.03, 1.552], [-2.006, -6.018, 1.552], [-6.018, -10.03, 1.552], [-6.018, -6.018, 1.552], [-6.018, -2.006, 1.552], [-2.006, -2.006, 1.552], [-8.024, -10.03, 3.104], [-8.024, -6.018, 3.104], [-4.012, -10.03, 3.104], [-4.012, -6.018, 3.104], [-4.012, -2.006, 3.104], [-8.024, -2.006, 3.104], [-8.024, -8.024, 4.398], [-8.024, -4.012, 4.398], [-4.012, -8.024, 4.398], [-4.012, -4.012, 4.398], [-8.024, -12.035, 4.398], [0.0, 0.0, 4.398], [-10.041, -7.945, 5.706], [-2.024, -4.065, 5.726], [-6.006, -7.946, 5.707], [-5.999, -4.065, 5.726], [-10.016, -12.066, 5.668], [-6.032, -12.066, 5.674], [-5.985, -10.013, 7.124], [-10.059, -10.016, 7.116], [-2.032, -2.038, 7.227], [-5.988, -2.034, 7.222], [-5.903, -6.011, 7.407], [-2.114, -6.011, 7.408], [-8.028, -9.892, 8.647], [-4.005, -10.197, 8.672], [-8.018, -1.995, 8.706], [-8.02, -5.969, 8.85], [-4.014, -1.922, 8.836], [-4.007, -6.069, 9.162], [-8.002, -11.852, 9.886], [-4.013, -8.254, 9.975], [-8.015, -3.93, 10.058], [-8.015, -8.013, 10.039], [-8.032, -0.063, 10.148], [-4.003, -2.753, 11.145], [-10.218, -8.103, 11.668], [-5.928, -11.109, 11.541], [-1.975, -4.189, 11.637], [-6.069, -4.255, 11.663], [-10.13, -11.126, 11.574], [-5.855, -8.184, 11.614], [-6.178, -1.328, 11.641], [-1.856, -1.353, 11.588], [-4.008, -5.542, 12.19], [-4.003, -9.78, 12.456], [-4.009, -0.185, 12.484], [-8.017, -2.739, 12.519], [-8.009, -7.383, 12.582], [-9.339, -9.761, 13.684], [-6.668, -9.813, 13.848], [-2.662, -2.642, 13.906], [-5.337, -2.658, 13.791], [-5.355, -7.406, 13.956], [-6.653, -5.039, 14.007], [-2.682, -7.386, 14.048], [-9.39, -5.046, 13.927], [-1.317, -0.206, 13.85], [-6.67, -0.198, 13.959], [-3.991, -4.995, 15.174], [-3.978, -9.771, 15.184], [-3.979, -0.167, 15.172], [-7.992, -2.575, 15.202], [-7.995, -7.361, 15.226], [-8.165, -9.733, 15.86], [-4.167, -7.307, 15.994], [-8.164, -4.913, 15.959], [-4.15, -2.52, 15.888], [-8.167, -0.092, 15.916], [-9.848, -8.758, 15.904], [-5.857, -6.315, 15.991], [-1.859, -3.908, 15.946], [-5.837, -1.544, 15.888], [-5.86, -11.124, 15.894], [-10.036, -11.089, 16.571], [-6.036, -8.682, 16.604], [-10.058, -6.261, 16.647], [-6.023, -3.865, 16.62], [-2.022, -1.457, 16.581], [-7.353, -11.043, 17.903], [-3.34, -8.64, 17.923], [-7.358, -6.229, 17.95], [-3.35, -3.816, 17.938], [-7.351, -1.414, 17.916], [-8.672, -8.643, 18.02], [-4.665, -6.221, 18.064], [-8.674, -3.815, 18.048], [-4.657, -1.414, 18.016], [-4.663, -11.045, 18.019], [-5.98, -8.596, 19.354], [-10.007, -6.176, 19.372], [-5.986, -3.776, 19.363], [-1.975, -1.375, 19.343], [-9.998, -11.007, 19.335], [-6.17, -10.938, 20.02], [-10.182, -8.534, 20.04], [-6.166, -6.122, 20.057], [-2.164, -3.714, 20.052], [-6.164, -1.325, 20.023], [-7.855, -9.952, 20.031], [-3.844, -7.542, 20.045], [-7.86, -5.122, 20.06], [-3.843, -2.725, 20.053], [-7.863, -0.324, 20.024], [-4.025, -0.264, 20.723], [-4.025, -9.888, 20.725], [-8.04, -7.475, 20.707], [-4.029, -5.07, 20.76], [-8.046, -2.665, 20.741], [-1.343, -0.206, 22.031], [-9.356, -9.836, 22.035], [-5.346, -7.438, 22.048], [-9.379, -5.024, 22.05], [-5.327, -2.63, 22.056], [-6.665, -9.843, 22.147], [-2.666, -7.44, 22.168], [-6.676, -5.014, 22.171], [-2.649, -2.635, 22.185], [-6.668, -0.229, 22.122]]}}], "notes_on_the_results": {"notes": ["in cells 1, 2 and 3 the two interfaces together are rich in the semiconductor's anions, as the search could choose among a face's endings and add atoms; a real contact with fewer to draw on could have another barrier", "the search could add or remove atoms at the chemical potentials given, as if from a reservoir, and the interface energy includes what that gained; had the two crystals been their only source, with pure elements left over or the alloy's proportions shifted, the same cells would give 1.68 J/m², or less if those elements reacted in turn", "along (001) this ordered alloy is a stack of pure planes, and the search tried only three of each face's four endings, so which parent compound's layer meets the contact, and a surplus of up to a plane, may come from that limit or from only a slight preference"]}, "run_times": ["structure search with the learned potential PET-MAD, 5 runs (135 to 207 atoms): 740 to 1,231 s each on 16 vCPUs (AMD EPYC).", "r²SCAN relaxation in our DFT code, 3 runs (136 to 207 atoms): 141 to 990 s each on 16 vCPUs (AMD EPYC, Intel Xeon).", "r²SCAN single point in our DFT code (136 atoms): 377 s on 16 vCPUs (AMD EPYC).", "r²SCAN single point in our DFT code, 2 runs (201 to 207 atoms): 195 to 299 s each on 16 vCPUs (AMD EPYC)."]}